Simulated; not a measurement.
{"formula": "Ba3Sc2TeO9", "space_group": "P6_3mc", "property": "band gap under pressure", "method": {"name": "r²SCAN, from cells of slightly less and more volume with the shape and atoms relaxed, at 0 K", "program": "dft", "known_error": "In our tests of r²SCAN on nine mostly stiff crystals without moments, the gap's dE/d ln V was on average 1.0 eV from the measured one and its dE/dP 7 meV per GPa, though a soft crystal's error per GPa can be many times that."}, "notes": ["The slopes leave out spin–orbit coupling, which can change them.", "The remaining notes are on the crystal's structure and ground state.", "The gap in r²SCAN is typically 20 to 30% too narrow, by our tests."], "structure": {"cell": {"a": 5.89, "c": 14.598}, "sites": [["Ba", "2a", 0, 0, 0], ["Ba", "2b", "1/3", "2/3", 0.1515], ["Ba", "2b", "1/3", "2/3", 0.836], ["Sc", "2a", 0, 0, 0.2405], ["Sc", "2b", "1/3", "2/3", 0.5986], ["Te", "2b", "1/3", "2/3", 0.4018], ["O", "6c", 0.1631, 0.8369, 0.6629], ["O", "6c", 0.1765, 0.8235, 0.3286], ["O", "6c", 0.4838, 0.5162, 0.4839]], "relaxed_in": "r²SCAN", "starting_structure": "a guess, made by putting other elements into another crystal's structure, and relaxing or resizing it with learned potentials"}, "values": {"gap_slope_with_pressure_meV_per_GPa": 45.5, "gap_slope_with_log_volume_eV": -5.2, "least_direct_gap_slope_with_log_volume_eV": -5.2, "hydrostatic_bulk_modulus_GPa": 114}, "ground_state": {"method": "r²SCAN", "program": "dft", "energy_above_hull_meV_per_atom": 0, "band_gap_eV": 3.98, "band_gap_with_spin_orbit_eV": 3.98, "magnetic_order": "none"}, "notes_on_the_results": {"notes": ["With 2% less and more volume (steps of 0.02 in ln V), and the shape and atoms relaxed, the pressure changes by +2.41 and −2.16 GPa, which is a bulk modulus of 114 GPa. Each 1% of volume changes a by 0.34% and c by 0.33%.", "The r²SCAN gap changes by +107 meV when squeezed and by −101 meV when stretched, so dE/d ln V is −5.20 eV and dE/dP is 45.5 meV per GPa.", "The gap stays direct, so the least direct gap has nearly the same slope."]}, "run_times": {"this_property": ["r²SCAN relaxation in a fixed cell, 5 runs (30 atoms, 147 k-points): from 23 s (6 steps) to 38 s (5 steps) on 16 vCPUs (AMD EPYC), summing to 2.4 min.", "r²SCAN single point with band energies, 3 runs (30 atoms, 32 k-points, bands at 20 k-points): 12 to 22 s each on 16 vCPUs (AMD EPYC), summing to 49 s.", "Together these used 52 vCPU-minutes."]}}